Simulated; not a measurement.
{"formula": "KBaPb4", "space_group": "F-43m", "property": "plasma frequency and Fermi velocity", "method": {"name": "r²SCAN", "program": "The DFT code and BoltzTraP2 26.3.1", "known_error": "In our tests on 28 metals, its plasma frequencies missed the measured ones by 13% in the median and were mostly too high, most of all in the magnets Fe and FeSn, at 1.7 and 2.6 times the measured."}, "notes": ["BoltzTraP2 interpolated the bands from 249 irreducible k-points. The sums over the Fermi surface are at 300 K, without spin–orbit coupling. The plasma frequency is Drude's, unscreened. All electrons are taken to have one mean free path λ, which isn't calculated. Correlations that make electrons heavier are left out."], "structure": {"cell": {"a": 9.472}, "sites": [["K", "4a", 0, 0, 0], ["Ba", "4c", 0.25, 0.25, 0.25], ["Pb", "16e", 0.6244, 0.6244, 0.6244]], "relaxed_in": "r²SCAN", "starting_structure": "a calculated one from the Alexandria database"}, "values": {"plasma_frequency_eV": 6.31, "rms_fermi_velocity_1e5_m_per_s": 10.4, "resistivity_times_mean_free_path_1e-16_ohm_m2": 13.3}, "ground_state": {"method": "r²SCAN", "program": "dft", "energy_above_hull_meV_per_atom": 27, "magnetic_order": "none"}, "notes_on_the_results": {"notes": ["On their own k-mesh, these sums have 0.50 states per eV and atom at the Fermi level."]}, "run_times": {"this_property": ["r²SCAN single point with band energies, 6 runs (6 atoms): from 5 s (432 k-points, bands at 20 k-points) to 11 s (432 k-points, bands at 104 k-points) on 4 vCPUs (AMD EPYC), summing to 47 s.", "r²SCAN single point with band energies, 5 runs (6 atoms): from 7 s (6×6×6 k-mesh, bands at 249 k-points) to 15 s (432 k-points, bands at 249 k-points) on 16 vCPUs, summing to 54 s.", "BoltzTraP2, band interpolation and Boltzmann transport, 4 runs (6 atoms): from 13 s (5 bands, 104 irreducible k-points) to 19 s (5 bands, 249 irreducible k-points) on 4 vCPUs (AMD EPYC), summing to 62 s.", "Together these used 22 vCPU-minutes."]}}